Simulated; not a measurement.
{"formula": "HgBeSe2", "space_group": "I-42d", "property": "point defect", "of": {"defect": "Li on Hg's site"}, "method": {"name": "r²SCAN supercell at one k-point, searched from several starting structures in PBEsol, corrected for its size, and set against HSE06's band edges", "program": "VASP 6.6.1, with our DFT code for the band edges and the permittivity, and pydefect 0.10.1 for the correction", "known_error": "Twenty-four acceptors' levels were 0.26 eV from measured ones on average, and mostly too deep; formation energies were 0.5 eV off for Schottky and Frenkel pairs, nearly all in halides, and a like calculation of neutral oxygen vacancies was 0.8 eV off."}, "notes": ["Charges from +1 to −1 were calculated, in a supercell of 48 atoms whose images lie 10.6 Å apart. There, at one mean-value k-point, away from Γ, VASP relaxed nine defect structures with PBEsol, and then, with r²SCAN, the best at each charge that the defect held. A relaxation stops, often at its first step in the second functional, once it is predicted to gain under 4 meV more in the first or 8 meV in the second, and that gain is counted. One that runs out of steps may have up to 50 meV left. The size correction (after Kumagai and Oba) uses a static permittivity of 14.3 to 17.9 by axis.", "This Li has no valence electron left to give once the defect's charge is −1, so at +1 the further holes are on the host's atoms. Only the nearest neighbours are listed, so longer bonds may be left out.", "The remaining notes are on the crystal's structure and ground state.", "The gap in r²SCAN is typically 20 to 30% too narrow, by our tests."], "caution": "Some of these results are doubtful; see the notes after them.", "structure": {"cell": {"a": 5.743, "c": 10.849}, "sites": [["Hg", "4a", 0, 0, 0], ["Be", "4b", 0, 0, 0.5], ["Se", "8d", 0.3128, 0.25, 0.125]], "relaxed_in": "r²SCAN", "starting_structure": "a calculated one from the Alexandria database"}, "values": {"host_band_gap_eV": 1.86, "stable_charges": [-1], "further_charges_may_be_stable": true, "transition_levels": [], "formation_energy_with_fermi_level_at_valence_band_top_eV": {"-1": 0.8}, "formation_energy_with_fermi_level_in_mid_gap_eV": -0.13, "growth_for_these_energies": {"favours_the_defect": "most", "chemical_potentials_from_elements_at_0_K_eV": {"Li": -2.14, "Hg": -0.52}, "in_equilibrium_with": ["the phases into which the crystal would decompose, in its place", "elemental Se", "solid HgSe from the Materials Project", "solid Li₂Se from the Materials Project"]}}, "ground_state": {"method": "r²SCAN", "program": "our DFT code", "energy_above_hull_meV_per_atom": 30, "magnetic_order": "none"}, "notes_on_the_results": {"notes": ["Aligned by the mean electrostatic potential, HSE06's valence-band top lies 0.29 eV below r²SCAN's, and its conduction-band bottom 0.18 eV above r²SCAN's, whose gap is 1.38 eV with the supercell's settings. These values leave out spin–orbit coupling, which narrows the ground state's gap by 0.08 eV. Unless it is said below, a deep level stays put while those edges move, so its depth changes by that edge's shift.", "At a charge of −1, it has 4 Se at 2.56 Å, where Hg had 4 Se at 2.67 Å. At a charge of +1, it has 4 Se at 2.51 to 2.58 Å, where Hg had 4 Se at 2.67 Å, and two Se have formed a bond of 2.44 Å.", "These energies put the crystal 30 meV per atom above its competing phases of other formulas, which is within the functional's error, so it is taken as level with them, which narrows the chemical potentials' range or fixes them.", "At a charge of +1, but for the move of the valence-band top to HSE06's, holes are bound hardly more deeply than in the perfect crystal, if at all, and may lie on the host. So that charge isn't counted. Whether a charge more positive than −1 is stable isn't known, since that turns on an energy that this method can't give.", "These numbers aren't settled, and are only for information. With the Fermi level at the valence-band top, the formation energy came out at 0.55 eV at a charge of +1. Counted from the valence-band top, the runs put the level (+1/−1) at 0.13 eV.", "With the Fermi level less than 1.06 eV below the conduction-band bottom its energy is below zero, so it would form until it had pushed the Fermi level back."]}, "run_times": {"this_property": ["Our DFT code, r²SCAN single point (8 atoms, 75 k-points): 6 s on 4 vCPUs (AMD EPYC).", "Our DFT code, HSE06 single point with band energies (8 atoms, 75 k-points, bands at 1 k-point): 32 s on 16 vCPUs (AMD EPYC).", "Our DFT code, r²SCAN single point with band energies (8 atoms, 5×5×5 k-mesh, bands at 4 k-points): 8 s on 4 vCPUs (AMD EPYC).", "Our DFT code, r²SCAN DFPT Γ-point phonons, permittivity and Born charges with their ground state (8 atoms, 147 k-points, further k-points of its own for the field's response): 46 s on 16 vCPUs (AMD EPYC).", "pydefect, finite-size charge corrections, 8 runs: 2 to 3 s each on 4 vCPUs, summing to 17 s.", "Its runs, timed or not, include those on the perfect crystal, and any on an element, but not those behind its hull of competing phases."]}}